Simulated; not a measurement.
{"formula": "NdPd2As2", "space_group": "I4/mmm", "property": "plasma frequency and Fermi velocity", "method": {"name": "r²SCAN", "program": "Our DFT code and BoltzTraP2 26.3.1", "known_error": "In our tests on 28 metals, its plasma frequencies missed the measured ones by 13% in the median and were mostly too high, most of all in the magnets Fe and FeSn, at 1.7 and 2.6 times the measured."}, "notes": ["BoltzTraP2 interpolated the bands from 525 irreducible k-points. The sums over the Fermi surface are at 300 K, without spin–orbit coupling. The plasma frequency is Drude's, unscreened. All electrons are taken to have one mean free path λ, which isn't calculated. Correlations that make electrons heavier are left out.", "The remaining notes are on the crystal's structure and ground state.", "A real form can lie above another if it is made at high pressure or temperature. DFT can also misrank two forms, as r²SCAN puts rutile above anatase, and hcp Co above bcc.", "Nd is calculated as trivalent, with its 4f electrons held in the core, so their moment and levels are left out. Its PAW file is pslibrary's, regenerated with an added f projector that was set by agreement with VASP."], "caution": "The crystal's structure or ground state is in some doubt; see the notes after the results.", "structure": {"cell": {"a": 4.278, "c": 10.432}, "sites": [["Nd", "2a", 0, 0, 0], ["Pd", "4d", 0, 0.5, 0.25], ["As", "4e", 0, 0, 0.3805]], "relaxed_in": "r²SCAN", "starting_structure": "a calculated one from the Materials Project"}, "values": {"plasma_frequency_eV": 4.39, "rms_fermi_velocity_1e5_m_per_s": 6.86, "resistivity_times_mean_free_path_1e-16_ohm_m2": 18.0, "lowest_plasma_frequency_eV": 4.09, "highest_plasma_frequency_eV": 4.94, "resistivity_times_mean_free_path_along_best_axis_1e-16_ohm_m2": 14.0, "resistivity_times_mean_free_path_along_worst_axis_1e-16_ohm_m2": 20.9}, "ground_state": {"method": "r²SCAN", "program": "our DFT code", "energy_above_hull_meV_per_atom": 37, "magnetic_order_without_4f_moments": "none"}, "notes_on_the_results": {"notes": ["The plasma frequency is 4.09 eV in the ab plane and 4.94 along c, with a root mean square of 4.39. On their own k-mesh, these sums have 0.30 states per eV and atom at the Fermi level.", "The resistivity times λ is 20.9 × 10⁻¹⁶ Ω m² in the ab plane and 14.0 along c, with a harmonic mean of 18.0.", "The remaining notes are on the crystal's structure and ground state.", "Another structure of this formula, one built by analogy with a form of NdNi₂As₂, in space group P4/nmm, lies 15 meV per atom below the crystal."]}, "run_times": {"this_property": ["Our DFT code, r²SCAN single point with band energies, 4 runs (5 atoms, 512 k-points): from 14 s (bands at 180 k-points) to 24 s (bands at 320 k-points) on 4 vCPUs (AMD EPYC), summing to 70 s.", "Our DFT code, r²SCAN single point with band energies (5 atoms, 512 k-points, bands at 525 k-points): 11 s on 16 vCPUs (AMD EPYC).", "BoltzTraP2, band interpolation and Boltzmann transport, 3 runs (5 atoms, 3 bands): from 8 s (89 irreducible k-points) to 9 s (525 irreducible k-points) on 4 vCPUs (Intel Xeon), summing to 26 s.", "Together these used 9.3 vCPU-minutes."]}}